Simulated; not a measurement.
{"formula": "Sc6Ru5Ag", "space_group": "Immm", "property": "Mössbauer parameters", "of": {"nucleus": "99Ru"}, "method": {"name": "r²SCAN", "program": "dft", "known_error": "In our tests its isomer shifts missed 11 measured ones by 0.06 mm/s on average, of a range of 1.9."}, "notes": ["The parameters are for atoms at rest. Velocities are for the γ ray of 89.4 keV. The coupling is eQVzz, for the excited level's tabulated quadrupole moment Q of +231 mb (Stone, IAEA, INDC(NDS)-0833, 2021). A site's number counts its element's sites in the structure's order.", "The isomer shift is against Ru metal, from the density at the nucleus by a straight line that is fitted to the measured shifts of 11 sites. Four of those are complex ions, which we calculated in salts of our own choice. We haven't compared this nucleus's calculated couplings with measured ones.", "Where the asymmetry is near 1, the signs and Vzz's axis say little."], "structure": {"cell": {"a": 4.56, "b": 6.484, "c": 13.59}, "sites": [["Sc", "4g", 0, 0.2352, 0], ["Sc", "8l", 0, 0.2577, 0.3282], ["Ru", "2b", 0, 0.5, 0.5], ["Ru", "4i", 0, 0, 0.1669], ["Ru", "4j", 0.5, 0, 0.3363], ["Ag", "2c", 0.5, 0.5, 0]], "relaxed_in": "r²SCAN", "starting_structure": "a calculated one from the Alexandria database"}, "values": {"sites": {"Ru1": {"isomer_shift_mm_per_s": -0.1, "quadrupole_coupling_mm_per_s": 0.6, "Vzz_1e21_V_per_m2": 7.72, "asymmetry": 0.3, "Vzz_axis": "along b"}, "Ru2": {"isomer_shift_mm_per_s": -0.12, "quadrupole_coupling_mm_per_s": 0.07, "Vzz_1e21_V_per_m2": 0.86, "asymmetry": 0.74, "Vzz_axis": "along c"}, "Ru3": {"isomer_shift_mm_per_s": -0.13, "quadrupole_coupling_mm_per_s": 0.23, "Vzz_1e21_V_per_m2": 3.03, "asymmetry": 0.89, "Vzz_axis": "along c"}}, "mean_isomer_shift_mm_per_s": -0.12}, "ground_state": {"method": "r²SCAN", "program": "dft", "energy_above_hull_meV_per_atom": 0, "magnetic_order": "none"}, "notes_on_the_results": {"notes": ["At Ru2, a coarser mesh of k-points changes the quadrupole coupling by 0.01 mm/s.", "By Löwdin's projections, Ru1's d orbitals hold 7.65 electrons, and dxy + dx²−y² − (dxz + dyz)/2 − dz² is −0.07, with z along the axis of Vzz; Ru2's d orbitals hold 7.60 electrons, and dxy + dx²−y² − (dxz + dyz)/2 − dz² is +0.02, with z along the axis of Vzz; Ru3's d orbitals hold 7.67 electrons, and dxy + dx²−y² − (dxz + dyz)/2 − dz² is −0.01, with z along the axis of Vzz. These counts move charge from anions to cations, so they compare only between sites with like neighbours, and to about 0.03 electron. A positive imbalance makes Vzz more positive, but uneven p orbitals, which aren't counted, often outweigh it."]}, "run_times": {"this_property": ["r²SCAN single point with electric field gradients, 2 runs (12 atoms): 10 s (480 k-points) and 15 s (960 k-points) on 16 vCPUs (AMD EPYC).", "r²SCAN single point (12 atoms, 480 k-points): 17 s on 16 vCPUs (AMD EPYC).", "Together these used 11 vCPU-minutes."]}}